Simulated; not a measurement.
{"formula": "RbTl2TiBr6", "space_group": "P-1", "property": "Bader charges", "method": {"name": "r²SCAN+U+rVV10 (U = 1.4 eV on Ti), with Bader's analysis of the density", "program": "our DFT code", "known_error": "In our tests on over 100 crystals, our DFT code's and VASP's mean charges of an element differed by 0.01 e in the median, and by about 0.3 e at most, in perchlorates, where our DFT code's match a calculation with all the electrons."}, "notes": ["A Bader charge is not an oxidation state: in a salt it's usually smaller, and in an alloy it also counts how the atoms share the space.", "Our own script averages the atoms' charges, and gives any maximum of the density on a bond between two like atoms of a non-metal or metalloid to those atoms.", "The values leave out spin–orbit coupling.", "The remaining notes are on the crystal's structure and ground state.", "In our tests on five chlorides and bromides, the gap in r²SCAN with a U was up to 1.5 eV too narrow.", "r²SCAN+U+rVV10 can choose the wrong magnetic order, or give one to a crystal that really has none.", "A U can give moments to a compound with one d electron that really has none, as it does the metal SrVO₃, and VO₂, whose ions really pair.", "With a U, an order of the d orbitals can distort a crystal far more than it really does."], "caution": "The crystal's structure or ground state is in some doubt; see the notes after the results.", "values": {"mean_charges_e": {"Rb": 0.85, "Tl": 0.71, "Ti": 1.82, "Br": -0.68}, "mean_basin_volumes_Å3": {"Rb": 28.7, "Tl": 35.8, "Ti": 10.3, "Br": 38.5}}, "structure": {"cell": {"a": 7.42, "b": 7.523, "c": 7.559, "alpha": 67.63, "beta": 67.75, "gamma": 67.7}, "sites": [["Rb", "1a", 0, 0, 0], ["Tl", "2i", 0.2678, 0.2595, 0.2707], ["Ti", "1h", 0.5, 0.5, 0.5], ["Br", "2i", 0.1755, 0.3803, 0.6784], ["Br", "2i", 0.3122, 0.8234, 0.6201], ["Br", "2i", 0.3846, 0.6815, 0.1777]], "relaxed_in": "r²SCAN+U+rVV10 (U = 1.4 eV on Ti)", "starting_structure": "a calculated one from the Alexandria database"}, "ground_state": {"method": "r²SCAN+U+rVV10", "program": "our DFT code", "energy_above_hull_meV_per_atom": 41, "magnetic_order": "ferromagnetic", "kind_of_order_is_decided_in_this_method": false}, "notes_on_the_results": {"notes": ["The remaining notes are on the crystal's structure and ground state.", "The crystal's relaxation began in space group R3 with 10 atoms in the primitive cell, and didn't keep that symmetry.", "The magnetic order is undecided, since the lowest states are too close to rank with confidence. The spins lie 7.4 Å or more apart and hardly couple, so they would be paramagnetic at all but the lowest temperatures.", "The gap depends on the order: in r²SCAN+U+rVV10 and on the same k-points, another state, with opposed spins and no net moment, has a gap that is 0.21 eV wider."]}, "run_times": {"this_property": ["Our DFT code, r²SCAN+U+rVV10 single point with Bader charges (10 atoms, 144 k-points, spin-polarised): 28 s on 16 vCPUs (AMD EPYC)."]}}